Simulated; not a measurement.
{"material": "amorphous Ga₀.₈Si₀.₂O₁.₁₆N₀.₂₉ on GaAs", "family": "amorphous insulators on silicon, germanium and other cubic channels", "design": {"channel": "GaAs", "host": "Ga", "guest": "Si", "share": 0.2, "nitrogen": 0.2}, "what": "one cell of amorphous Ga₀.₈Si₀.₂O₁.₁₆N₀.₂₉", "formula": "Ga41N15O59Si10", "method": "Quenched from the melt with the learned potential PET-MAD, which also gave the vibrations, and relaxed with its cell in r²SCAN (our DFT code). The gap with vibrations is from one snapshot, so its difference from the gap at rest is noisy. A gap is at Γ. It passes over one filled level for every 20 anions, and up to as many empty ones that are spread over fewer than ten atoms. The optical permittivity is from r²SCAN in VASP.", "check_against_measurements": {"summary": "This method failed its check, against internal photoemission from one group on 12 channels and photoemission from seven groups on silicon. Between channels, a change in the insulator's conduction edge over the channel's valence edge was 0.68 eV off (root mean square), where 0.5 was allowed and predicting no change gives 0.70. A change of insulator was 0.69 eV off for electrons, against 0.64, and 0.87 for holes, against 0.92. Without silica, both were about twice as far off as predicting no change. Against internal photoemission, the conduction edges of insulators other than silica lay 0.5 eV too low on silicon, on average, and 0.5 eV too high on germanium. Barriers for holes were 0.7 eV too high on average, and Al₂O₃'s and HfO₂'s on silicon 0.9 to 2.3 eV too high. Nine of the alloy channels weren't compared, SiGe among them. The channel's gap, which the barrier for electrons subtracts, is unchecked, as are the density, the permittivity and the bonds.", "properties": {}}, "caveats": ["By our own rule, a cell is partly crystallised if its cations' strongest Bragg peak is over half a perfect crystal's. Glassy ones have 0.15 to 0.4 of it, and some lie between.", "The hybrid's gaps of these glasses can miss those of real films by about 2 eV either way. Silica's is 9.9 eV against a measured 8.9 (Afanas'ev and Stesmans, 2000)."], "quench_ps": 15.0, "partly_crystallised": false, "density_g_cm3": 4.214, "optical_permittivity_zz": 3.322, "gap_ev": {"r2scan": 2.553, "hse06": 3.567, "dielectric_dependent_pbe0": 4.769, "dielectric_dependent_pbe0_with_vibrations": 4.547}, "cations": {"Ga": {"anions_around": 4.122, "median_bond_angstrom": 1.886}, "Si": {"anions_around": 4.0, "median_bond_angstrom": 1.663}}, "largest_force_left_ev_angstrom": 0.044, "structure_from_learned_potential": {"lattice_angstrom": [[11.968, 0.0, 0.0], [0.0, 11.968, 0.0], [0.0, 0.0, 11.968]], "sites_fractional": [["Si", 0.7848, 0.3452, 0.2836], ["O", 0.8712, 0.1016, 0.5893], ["N", 0.4115, 0.5614, 0.0213], ["O", 0.1722, 0.2591, 0.9187], ["O", 0.8865, 0.4229, 0.2473], ["O", 0.9022, 0.3433, 0.5938], ["O", 0.3856, 0.7252, 0.7792], ["Ga", 0.0987, 0.6469, 0.3399], ["N", 0.7701, 0.8227, 0.2578], ["Si", 0.878, 0.6696, 0.5127], ["O", 0.2138, 0.3775, 0.0982], ["N", 0.5374, 0.0945, 0.1513], ["N", 0.982, 0.4869, 0.9998], ["N", 0.2926, 0.1141, 0.7033], ["Ga", 0.9976, 0.7836, 0.671], ["O", 0.0318, 0.1614, 0.7628], ["Ga", 0.8467, 0.954, 0.536], ["Ga", 0.8609, 0.4346, 0.9036], ["Si", 0.7212, 0.3043, 0.0337], ["Si", 0.6506, 0.8955, 0.2941], ["O", 0.5235, 0.1156, 0.4477], ["Ga", 0.7327, 0.0907, 0.6883], ["Ga", 0.3701, 0.6064, 0.4127], ["Ga", 0.1876, 0.1871, 0.7864], ["Ga", 0.2385, 0.2189, 0.0643], ["Si", 0.2979, 0.9483, 0.0044], ["Ga", 0.0286, 0.7859, 0.1424], ["O", 0.8137, 0.0178, 0.8004], ["O", 0.649, 0.6765, 0.0904], ["Ga", 0.5859, 0.3374, 0.6548], ["Ga", 0.844, 0.6916, 0.3093], ["Ga", 0.015, 0.2982, 0.6848], ["O", 0.6979, 0.4386, 0.0192], ["O", 0.5237, 0.3691, 0.7879], ["Si", 0.5525, 0.4407, 0.322], ["Si", 0.4608, 0.2371, 0.4503], ["Ga", 0.5691, 0.0748, 0.9989], ["O", 0.7122, 0.7873, 0.8006], ["O", 0.334, 0.0762, 0.0415], ["O", 0.3775, 0.7266, 0.5307], ["Ga", 0.6238, 0.5849, 0.5132], ["O", 0.4695, 0.3097, 0.561], ["Ga", 0.6748, 0.6321, 0.7815], ["N", 0.8583, 0.7946, 0.5843], ["Si", 0.0945, 0.0226, 0.1426], ["O", 0.1811, 0.9371, 0.075], ["Ga", 0.7786, 0.7463, 0.103], ["N", 0.0747, 0.7476, 0.9976], ["O", 0.6584, 0.9565, 0.991], ["N", 0.6936, 0.9625, 0.5989], ["Ga", 0.1949, 0.184, 0.3397], ["Ga", 0.5557, 0.985, 0.5235], ["O", 0.1936, 0.5033, 0.9081], ["Ga", 0.805, 0.2349, 0.5306], ["Ga", 0.493, 0.2601, 0.8825], ["O", 0.3579, 0.9357, 0.2614], ["O", 0.7593, 0.6393, 0.4428], ["O", 0.6219, 0.2282, 0.9754], ["O", 0.9387, 0.9674, 0.4117], ["Ga", 0.4305, 0.6495, 0.8938], ["O", 0.464, 0.9259, 0.6486], ["O", 0.9865, 0.393, 0.8035], ["Ga", 0.1926, 0.4205, 0.2472], ["Ga", 0.0732, 0.9894, 0.4966], ["O", 0.187, 0.8856, 0.4612], ["O", 0.0156, 0.9439, 0.6368], ["O", 0.5746, 0.5989, 0.8873], ["O", 0.3784, 0.2998, 0.978], ["Ga", 0.8216, 0.4638, 0.6499], ["Ga", 0.9671, 0.0266, 0.7646], ["O", 0.4942, 0.1011, 0.859], ["O", 0.5875, 0.8816, 0.4114], ["O", 0.094, 0.5405, 0.2276], ["O", 0.1345, 0.7294, 0.6532], ["O", 0.3851, 0.8552, 0.0619], ["Ga", 0.2467, 0.1887, 0.5756], ["O", 0.131, 0.3187, 0.3353], ["O", 0.6872, 0.4299, 0.3318], ["Ga", 0.9554, 0.5183, 0.154], ["O", 0.8325, 0.2942, 0.9573], ["Ga", 0.6571, 0.147, 0.2248], ["N", 0.9065, 0.6701, 0.1647], ["O", 0.1664, 0.2964, 0.6605], ["Ga", 0.71, 0.8117, 0.6463], ["O", 0.853, 0.8222, 0.9801], ["O", 0.7225, 0.0201, 0.2888], ["O", 0.1003, 0.1464, 0.0955], ["Si", 0.9799, 0.8126, 0.9148], ["O", 0.1486, 0.033, 0.275], ["Ga", 0.5924, 0.5457, 0.0415], ["O", 0.9596, 0.7314, 0.8088], ["N", 0.5099, 0.54, 0.4173], ["Ga", 0.2246, 0.752, 0.5408], ["N", 0.7357, 0.2669, 0.1722], ["O", 0.7826, 0.5157, 0.7941], ["Ga", 0.3144, 0.4387, 0.9917], ["O", 0.6764, 0.4599, 0.5942], ["O", 0.0146, 0.9366, 0.8771], ["N", 0.9798, 0.9403, 0.1582], ["O", 0.3075, 0.9369, 0.8727], ["N", 0.6082, 0.6871, 0.6375], ["O", 0.5282, 0.4875, 0.1939], ["O", 0.9074, 0.579, 0.6053], ["O", 0.317, 0.5091, 0.2837], ["Ga", 0.4005, 0.579, 0.1768], ["Ga", 0.3945, 0.088, 0.1904], ["O", 0.2969, 0.1979, 0.2186], ["Ga", 0.8742, 0.9488, 0.2692], ["Ga", 0.464, 0.7628, 0.6546], ["O", 0.8041, 0.251, 0.3806], ["Ga", 0.0842, 0.3831, 0.9264], ["O", 0.5596, 0.8675, 0.1983], ["N", 0.967, 0.6876, 0.4067], ["N", 0.6945, 0.2292, 0.6425], ["Ga", 0.7523, 0.9052, 0.8913], ["O", 0.3988, 0.7181, 0.2444], ["O", 0.325, 0.2085, 0.4429], ["Si", 0.4296, 0.8387, 0.1902], ["Ga", 0.083, 0.6039, 0.9536], ["Ga", 0.3914, 0.0147, 0.7673], ["O", 0.218, 0.6352, 0.4354], ["O", 0.5027, 0.3121, 0.3419], ["Ga", 0.2131, 0.8952, 0.309], ["O", 0.1435, 0.7718, 0.2504], ["O", 0.1346, 0.1261, 0.4815]]}, "structure_after_r2scan": {"lattice_angstrom": [[12.106, 0.068, 0.225], [0.068, 11.718, 0.32], [0.225, 0.32, 11.94]], "sites_fractional": [["Si", 0.781, 0.3415, 0.2773], ["O", 0.8751, 0.0997, 0.5936], ["N", 0.3418, 0.593, 0.0226], ["O", 0.1652, 0.2618, 0.9112], ["O", 0.8932, 0.4013, 0.2351], ["O", 0.9006, 0.3475, 0.5869], ["O", 0.3877, 0.7317, 0.7764], ["Ga", 0.1032, 0.6352, 0.3493], ["N", 0.7766, 0.815, 0.2638], ["Si", 0.8805, 0.6673, 0.5238], ["O", 0.1968, 0.3808, 0.0964], ["N", 0.5366, 0.0845, 0.1589], ["N", 0.9742, 0.4886, 0.9922], ["N", 0.2959, 0.121, 0.7032], ["Ga", 0.9982, 0.7766, 0.6765], ["O", 0.0319, 0.1648, 0.7535], ["Ga", 0.8496, 0.9543, 0.5371], ["Ga", 0.8508, 0.4331, 0.9114], ["Si", 0.715, 0.2998, 0.041], ["Si", 0.6559, 0.8864, 0.2985], ["O", 0.5469, 0.1248, 0.4193], ["Ga", 0.7313, 0.0829, 0.6918], ["Ga", 0.3764, 0.6133, 0.4033], ["Ga", 0.1838, 0.1915, 0.7801], ["Ga", 0.2343, 0.226, 0.058], ["Si", 0.3072, 0.9512, 0.0099], ["Ga", 0.0404, 0.7772, 0.1461], ["O", 0.8151, 0.0013, 0.7955], ["O", 0.6752, 0.6969, 0.0602], ["Ga", 0.5842, 0.3334, 0.6525], ["Ga", 0.8542, 0.6802, 0.3174], ["Ga", 0.016, 0.3074, 0.6744], ["O", 0.7124, 0.4423, 0.0273], ["O", 0.513, 0.3784, 0.7775], ["Si", 0.5597, 0.4589, 0.3107], ["Si", 0.4693, 0.2428, 0.4376], ["Ga", 0.5687, 0.0807, 0.0032], ["O", 0.7068, 0.7749, 0.807], ["O", 0.3363, 0.0827, 0.0405], ["O", 0.3777, 0.726, 0.5296], ["Ga", 0.6235, 0.5884, 0.5143], ["O", 0.4799, 0.3009, 0.5528], ["Ga", 0.6531, 0.6222, 0.7907], ["N", 0.8608, 0.7932, 0.5929], ["Si", 0.0981, 0.0194, 0.1456], ["O", 0.1897, 0.9351, 0.0808], ["Ga", 0.7972, 0.7515, 0.1112], ["N", 0.0792, 0.7472, 0.9998], ["O", 0.653, 0.9587, 0.9848], ["N", 0.6961, 0.9625, 0.5956], ["Ga", 0.1967, 0.1774, 0.3384], ["Ga", 0.565, 0.9892, 0.5169], ["O", 0.1757, 0.5056, 0.8828], ["Ga", 0.8067, 0.2382, 0.5352], ["Ga", 0.4832, 0.2725, 0.8853], ["O", 0.3604, 0.9345, 0.2687], ["O", 0.7653, 0.6397, 0.4541], ["O", 0.6079, 0.2428, 0.9832], ["O", 0.9412, 0.9706, 0.4102], ["Ga", 0.4148, 0.6612, 0.9032], ["O", 0.4672, 0.9364, 0.642], ["O", 0.9726, 0.3928, 0.7954], ["Ga", 0.196, 0.4168, 0.2478], ["Ga", 0.0761, 0.9816, 0.4912], ["O", 0.1847, 0.8719, 0.4612], ["O", 0.0204, 0.9373, 0.6346], ["O", 0.5549, 0.5931, 0.9097], ["O", 0.3648, 0.3159, 0.9755], ["Ga", 0.8128, 0.4568, 0.659], ["Ga", 0.9654, 0.0295, 0.7518], ["O", 0.4943, 0.1116, 0.861], ["O", 0.5894, 0.8746, 0.418], ["O", 0.0934, 0.5355, 0.2349], ["O", 0.129, 0.709, 0.6567], ["O", 0.3978, 0.8611, 0.0704], ["Ga", 0.252, 0.1904, 0.5693], ["O", 0.1352, 0.315, 0.346], ["O", 0.6934, 0.4474, 0.3081], ["Ga", 0.9648, 0.511, 0.1506], ["O", 0.8237, 0.2831, 0.9607], ["Ga", 0.6368, 0.1439, 0.2502], ["N", 0.9153, 0.6635, 0.1718], ["O", 0.1664, 0.3022, 0.6462], ["Ga", 0.7099, 0.807, 0.6518], ["O", 0.8613, 0.8326, 0.982], ["O", 0.7233, 0.0135, 0.291], ["O", 0.1019, 0.1473, 0.0965], ["Si", 0.9887, 0.8213, 0.9204], ["O", 0.1489, 0.0268, 0.2772], ["Ga", 0.6188, 0.5599, 0.0516], ["O", 0.9724, 0.7247, 0.8241], ["N", 0.5188, 0.5518, 0.4098], ["Ga", 0.2251, 0.7364, 0.5461], ["N", 0.7207, 0.2607, 0.1805], ["O", 0.7618, 0.5053, 0.8002], ["Ga", 0.2864, 0.4543, 0.9827], ["O", 0.6764, 0.4565, 0.5905], ["O", 0.0244, 0.9423, 0.866], ["N", 0.9863, 0.9341, 0.1617], ["O", 0.3201, 0.9371, 0.879], ["N", 0.604, 0.6859, 0.6413], ["O", 0.5292, 0.5128, 0.1803], ["O", 0.9027, 0.5761, 0.6238], ["O", 0.3213, 0.4995, 0.2831], ["Ga", 0.3843, 0.5832, 0.1664], ["Ga", 0.3924, 0.0914, 0.1881], ["O", 0.2936, 0.2021, 0.2139], ["Ga", 0.8769, 0.9453, 0.2712], ["Ga", 0.4625, 0.7686, 0.647], ["O", 0.7878, 0.2534, 0.3869], ["Ga", 0.0715, 0.3851, 0.9125], ["O", 0.5664, 0.8509, 0.2092], ["N", 0.9719, 0.6804, 0.4157], ["N", 0.6985, 0.2293, 0.6533], ["Ga", 0.7468, 0.8914, 0.8948], ["O", 0.3953, 0.7144, 0.252], ["O", 0.3389, 0.2039, 0.4364], ["Si", 0.4359, 0.8396, 0.1995], ["Ga", 0.0675, 0.6133, 0.927], ["Ga", 0.3973, 0.0241, 0.7687], ["O", 0.2246, 0.6247, 0.4388], ["O", 0.5084, 0.3283, 0.3297], ["Ga", 0.2162, 0.885, 0.3093], ["O", 0.1507, 0.7621, 0.2532], ["O", 0.148, 0.116, 0.4824]]}, "run_times": ["r²SCAN and HSE06 on the channel's crystal in our DFT code (8 atoms): 46 s on 16 vCPUs (Intel Xeon).", "melt, quench and vibrations of the glass with PET-MAD, 6 runs (125 atoms): 1,916 to 2,799 s each on 4 vCPUs (AMD EPYC).", "r²SCAN relaxation of the glass in our DFT code, 6 runs (125 atoms): 270 to 774 s each on 16 vCPUs (AMD EPYC, Intel Xeon).", "levels of the glass in our DFT code, once with HSE06 and twice with dielectric-dependent PBE0, 6 runs (125 atoms): 382 to 780 s each on 16 vCPUs (AMD EPYC).", "melt and quench of the insulator on the channel with PET-MAD, 10 runs (258 atoms): 721 to 1,705 s each on 16 vCPUs (AMD EPYC, Intel Xeon).", "r²SCAN relaxation of the stack in our DFT code, 10 runs (258 atoms): 354 to 701 s each on 16 vCPUs (AMD EPYC, Intel Xeon)."]}